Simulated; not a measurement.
{"formula": "CaPt3P", "space_group": "P4/nmm", "property": "phonon-limited electrical resistivity", "method": {"name": "Harmonic phonons and their coupling to the electrons by linear response in r²SCAN, without spin–orbit coupling, and then the Boltzmann equation, whose result our own script scales to the converged plasma energy", "program": "our DFT code", "known_error": "In our tests it gave 0.35 to 1.6 times the measured resistivities of 37 compounds, and typically 0.85 times."}, "notes": ["The mesh of phonons stands for a supercell 11 Å wide. The electrons' smearing of 0.4 eV, with which the phonons were calculated, can hide a weak charge-density wave. For the sums over the Fermi surface, the phonons and their coupling were interpolated onto a much denser mesh.", "The resistivity that is given without an axis is the inverse of the conductivity's mean over directions, the mean free path is a mean too, and the plasma energy a root mean square.", "Spin–orbit coupling is left out, which may matter with Pt.", "In our tests on 20 superconductors, λ in r²SCAN was typically 1.5 times the value inferred from experiment."], "caution": "Some of these results are doubtful; see the notes after them.", "values": {"resistivity_300K_microohm_cm": 73, "resistivity_by_axis_300K_microohm_cm": {"a": 87, "c": 55}, "resistivity_rise_300K_percent_per_K": 0.35, "resistivity_77K_microohm_cm": 15, "resistivity_of_8nm_wire_along_best_of_three_axes_300K_microohm_cm": 75, "current_weighted_mean_free_path_300K_nm": 3.7, "drude_lifetime_300K_fs": 4.9, "electronic_thermal_conductivity_by_wiedemann_franz_300K_W_per_m_K": 10, "plasma_energy_eV": 3.7, "plasma_energy_by_axis_eV": {"a": 3.4, "c": 4.3}, "root_mean_square_fermi_speed_1e6_m_per_s": 0.47, "states_of_both_spins_at_fermi_level_per_eV_per_atom": 0.43, "electron_phonon_coupling_lambda": 1.15, "transport_electron_phonon_coupling": 0.94, "phonon_energy_below_which_half_of_the_transport_coupling_lies_meV": 7.9, "phonon_energy_below_which_half_of_the_resistivity_at_77K_lies_meV": 7.4}, "structure": {"origin_choice": 2, "cell": {"a": 5.693, "c": 5.431}, "sites": [["Ca", "2a", 0.75, 0.25, 0], ["Pt", "2c", 0.25, 0.25, 0.1369], ["Pt", "4e", 0, 0, 0.5], ["P", "2c", 0.25, 0.25, 0.7317]], "relaxed_in": "r²SCAN", "starting_structure": "a calculated one from the Materials Cloud three-dimensional crystals database, as copied in the data set Massive Atomic Diversity"}, "ground_state": {"method": "r²SCAN", "program": "our DFT code", "energy_above_hull_meV_per_atom": 0, "magnetic_order": "none"}, "notes_on_the_results": {"notes": ["In μΩ cm, the resistivity is 1207 times the transport coupling, λ_tr, over the square of the plasma energy in eV, times 0.98 for how fully 300 K excites the phonons, and times 0.91 for the rest: the current favours the states that scatter least, and the bands change within kT of the Fermi level. The rise with temperature and the value at 77 K are by Ziman's formula, which at 77 K lay 10 to 80% above the full Boltzmann equation in our tests.", "The wire is a square one along c, the best of three directions at right angles, whose walls scatter every electron diffusely. Wires in other directions may differ: in our two tests on cubic metals, they gave up to 7% more in NiAl, and about twice as much in ReO₃.", "The mean free path isn't scaled to the converged plasma energy, and its convergence with the mesh for the Fermi surface wasn't checked. With an eighth of the points on the mesh for the Fermi surface, the resistivity comes out 2% lower, and changes by up to 2% along single directions, and the wire's differs by 1%. The full mesh's density of states is within 3% of the converged one. The phonons' own mesh wasn't refined. At q = (0.5, 0, 0) and q = (0.5, 0, 0.5) in the reciprocal axes of the cell that is given, where a distortion would double the primitive cell, the phonons are merely interpolated, so an instability there could be missed.", "The remaining notes are on the crystal's structure and ground state.", "An estimate puts this formula's other structure higher. It rests on a stored DFT result in VASP's r²SCAN, shifted by a fit to the scale of our DFT code's r²SCAN. Only the shift depends on a structure that a learned potential relaxed."]}, "run_times": {"this_property": ["Our DFT code, r²SCAN single point, 2 runs (10 atoms): 7 s (48 k-points) and 15 s (490 k-points) on 4 vCPUs (AMD EPYC).", "Our DFT code, r²SCAN relaxation (10 atoms, 250 k-points, 2 steps): 7 s on 16 vCPUs (AMD EPYC).", "Our DFT code, r²SCAN DFPT electron–phonon coupling with its ground state, Boltzmann resistivity and Eliashberg equations (10 atoms, 216 k-points, 8-point q-mesh, 4,096-point fine k- and q-mesh): 22 min on 60 vCPUs (Intel Xeon).", "Together these used 23 vCPU-hours."]}}